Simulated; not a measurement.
{"formula": "CsSrF3", "space_group": "Pm-3m", "property": "surface energy and band edges", "of": {"face": "(2 1 0)", "terminations": ["F (out of SrF2), with Cs (out of CsF) at 1.07 Å and SrF2 at 2.13 Å beneath it as cut", "F (out of CsF), with SrF (out of SrF2) at 1.06 Å and CsF at 2.13 Å beneath it as cut"]}, "method": {"name": "r²SCAN on a slab", "program": "dft"}, "notes": ["The cut isn't flat, but goes round some atoms.", "The cut breaks 19.7 Cs–F (3.37 Å) and 5.9 Sr–F (2.38 Å) bonds per nm², for the two new faces together.", "The slab's two sides differ, so its energy and stress are their means, and any pair of numbers is in the order of the terminations.", "The slab is bare and stoichiometric. A learned potential (PET-OMat) chose its cut and starting positions, from which r²SCAN relaxed it, with its middle held.", "The remaining notes are on the crystal's structure and ground state.", "The gap of a halide in r²SCAN is typically 25 to 35% too narrow, by our tests."], "caution": "Some of these results are doubtful; see the notes after them.", "structure": {"cell": {"a": 4.763}, "sites": [["Cs", "1a", 0, 0, 0], ["Sr", "1b", 0.5, 0.5, 0.5], ["F", "3c", 0, 0.5, 0.5]], "relaxed_in": "r²SCAN", "starting_structure": "a calculated one from the Materials Project", "slab": {"atoms": 45, "thickness_A": 19.2, "surface_cell": {"a": 4.76, "b": 10.65, "gamma": 90.0}}}, "values": {"mean_surface_energy_J_per_m2": null, "ionisation_energy_eV": null, "electron_affinity_eV": null}, "ground_state": {"method": "r²SCAN", "program": "dft", "energy_above_hull_meV_per_atom": 18, "magnetic_order": "none"}, "notes_on_the_results": {"notes": ["More than 3.5 Å below the face, neighbouring atoms move 0.5 Å against each other as the slab relaxes, so it may no longer be a piece of this crystal. So its figures are unreliable, and none is given as a value."], "on_the_method": {"known_error": "None applies, since it gives no value."}}, "run_times": {"this_property": ["The learned potential PET-OMat, first guess at the structure, which DFT may not use (5 atoms): 10 s on 4 vCPUs (AMD EPYC).", "The learned potential PET-OMat, screening and relaxations of candidate slabs, 3 runs (at most 128 atoms): from 65 s (1 face) to 3.4 min (7 faces) on 16 vCPUs (AMD EPYC), summing to 6.7 min.", "r²SCAN single point, 16 runs: from 4 s (5 atoms, 150 k-points) to 79 s (30 atoms, 10 k-points, cell with vacuum) on 4 vCPUs, summing to 7.1 min.", "r²SCAN single point, 9 runs (cell with vacuum): from 18 s (30 atoms, 10 k-points) to 73 s (90 atoms, 6 k-points) on 16 vCPUs (AMD EPYC), summing to 4.6 min.", "r²SCAN relaxation in a fixed cell (15 atoms, 16 k-points, cell with vacuum, 5 steps): 31 s on 4 vCPUs (Intel Xeon).", "r²SCAN relaxation in a fixed cell, 11 runs (cell with vacuum): from 12 s (25 atoms, 16 k-points, 4 steps) to 93 s (90 atoms, 4 k-points, 9 steps) on 16 vCPUs (AMD EPYC), summing to 6.8 min.", "r²SCAN single point with band energies, 6 runs (cell with vacuum): from 16 s (25 atoms, 25 k-points, bands at 17 k-points) to 2.2 min (90 atoms, 6 k-points, bands at 12 k-points) on 16 vCPUs (AMD EPYC), summing to 6.4 min.", "r²SCAN single point with band energies (5 atoms, 54 k-points, bands at 1 k-point): 4 s on 4 vCPUs (AMD EPYC).", "HSE06 single point with band energies (5 atoms, 54 k-points, bands at 1 k-point): 6 s on 16 vCPUs (AMD EPYC).", "HSE06 single point, 5 runs (cell with vacuum): from 17 s (15 atoms, 9 k-points) to 2.1 min (60 atoms, 4 k-points) on 16 vCPUs (AMD EPYC), summing to 4.5 min.", "Together these used 8.3 vCPU-hours.", "These runs were for 6 cuts of its faces together."]}}